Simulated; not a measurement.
{"formula": "SiC", "space_group": "R3m", "property": "band gap", "method": {"name": "HSE06, without phonons or spin–orbit coupling, but for the values that name the coupling", "program": "our DFT code", "known_error": "In our tests on 150 semiconductors to which it gave 1 to 4 eV, HSE06 missed the measured gap by 0.3 eV on average, and was up to about 1 eV too narrow in ionic ones."}, "notes": ["Coordinates of k are in the reciprocal axes of the conventional cell."], "caution": "The crystal's structure or ground state is in some doubt; see the notes after the results.", "structure": {"cell": {"a": 3.078, "c": 219.052}, "sites": [["Si", "3a", 0, 0, 0], ["Si", "3a", 0, 0, 0.023], ["Si", "3a", 0, 0, 0.046], ["Si", "3a", 0, 0, 0.092], ["Si", "3a", 0, 0, 0.115], ["Si", "3a", 0, 0, 0.1609], ["Si", "3a", 0, 0, 0.1839], ["Si", "3a", 0, 0, 0.2299], ["Si", "3a", 0, 0, 0.2529], ["Si", "3a", 0, 0, 0.2989], ["Si", "3a", 0, 0, 0.3219], ["Si", "3a", 0, 0, 0.3678], ["Si", "3a", 0, 0, 0.4023], ["Si", "3a", 0, 0, 0.4368], ["Si", "3a", 0, 0, 0.4713], ["Si", "3a", 0, 0, 0.5058], ["Si", "3a", 0, 0, 0.5402], ["Si", "3a", 0, 0, 0.5747], ["Si", "3a", 0, 0, 0.6092], ["Si", "3a", 0, 0, 0.6437], ["Si", "3a", 0, 0, 0.6782], ["Si", "3a", 0, 0, 0.7241], ["Si", "3a", 0, 0, 0.7471], ["Si", "3a", 0, 0, 0.7931], ["Si", "3a", 0, 0, 0.8161], ["Si", "3a", 0, 0, 0.8621], ["Si", "3a", 0, 0, 0.8851], ["Si", "3a", 0, 0, 0.931], ["Si", "3a", 0, 0, 0.954], ["C", "3a", 0, 0, 0.0086], ["C", "3a", 0, 0, 0.0316], ["C", "3a", 0, 0, 0.0546], ["C", "3a", 0, 0, 0.1006], ["C", "3a", 0, 0, 0.1236], ["C", "3a", 0, 0, 0.1695], ["C", "3a", 0, 0, 0.1925], ["C", "3a", 0, 0, 0.2385], ["C", "3a", 0, 0, 0.2615], ["C", "3a", 0, 0, 0.3075], ["C", "3a", 0, 0, 0.3305], ["C", "3a", 0, 0, 0.3765], ["C", "3a", 0, 0, 0.411], ["C", "3a", 0, 0, 0.4454], ["C", "3a", 0, 0, 0.4799], ["C", "3a", 0, 0, 0.5144], ["C", "3a", 0, 0, 0.5489], ["C", "3a", 0, 0, 0.5834], ["C", "3a", 0, 0, 0.6179], ["C", "3a", 0, 0, 0.6523], ["C", "3a", 0, 0, 0.6868], ["C", "3a", 0, 0, 0.7328], ["C", "3a", 0, 0, 0.7558], ["C", "3a", 0, 0, 0.8017], ["C", "3a", 0, 0, 0.8247], ["C", "3a", 0, 0, 0.8707], ["C", "3a", 0, 0, 0.8937], ["C", "3a", 0, 0, 0.9397], ["C", "3a", 0, 0, 0.9627]], "relaxed_in": "r²SCAN", "starting_structure": "a calculated one from the Materials Project"}, "values": {"band_gap_eV": 2.88, "gap_type": "indirect", "valence_top_at": "Γ", "conduction_bottom_at": "zone-boundary point k = (0.5, 0, 0.5)", "least_direct_gap_eV": 4.1, "least_direct_gap_at": "zone-boundary point k = (0.5, 0, 0.5)", "band_gap_with_spin_orbit_eV": 2.87}, "measured": ["Measured on SiC (4H polytype, P63mc): band gap 3.26 eV.", "Measured on SiC (2H, P63mc): band gap 3.2 eV.", "Measured on SiC (phase not stated): band gap 3.26 eV.", "Measured on SiC (3C, F-43m): smallest direct gap 5.8 eV (X5v-X1c critical point transition, assigned with band calculation, reflectivity).", "Measured on SiC (3C, F-43m): smallest direct gap 6.0 eV (298 K).", "Measured on SiC (cubic, F-43m): smallest direct gap 6.0 eV (300 K)."], "ground_state": {"method": "r²SCAN", "program": "our DFT code", "energy_above_hull_meV_per_atom": 0, "band_gap_eV": 2.36, "magnetic_order": "none"}, "notes_on_the_results": {"notes": ["The gap with spin–orbit coupling is HSE06's, less the 0.01 eV that the coupling takes from the gap in r²SCAN on this structure.", "The remaining notes are on the crystal's structure and ground state.", "Another structure of this formula is level with the crystal within the error of its estimate. The estimate rests on a stored DFT result in VASP's r²SCAN, shifted by a fit to the scale of our DFT code's r²SCAN. Only the shift depends on a structure that a learned potential relaxed."]}, "run_times": {"this_property": ["Our DFT code, HSE06 single point with band energies (58 atoms, 64 k-points, bands at 1 k-point): 5.9 min on 32 vCPUs (Intel Xeon).", "Our DFT code, r²SCAN+SOC single point with band energies (58 atoms, 64 k-points, with a search for the band edges over many further k-points): 23 min on 16 vCPUs (AMD EPYC).", "Together these used 9.3 vCPU-hours.", "Of these, the runs added for a study of the band edges with spin–orbit coupling (methods run: r²SCAN+SOC) used 6.2 vCPU-hours.", "A calculation may also rest on runs that weren't added for it."]}}